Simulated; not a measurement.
{"formula": "La8Ag2Au", "space_group": "C2/m", "property": "optical response and colour of a metal", "method": {"name": "r²SCAN", "program": "dft", "known_error": "In our tests on 21 metals, its reflectance near 633 nm missed the measured one by 4 percentage points in the median, but by 19 to 28 in copper, TiN and AuAl₂, and in an earlier test by 38 in VN."}, "notes": ["The spectrum is that of independent particles, without local fields or spin–orbit coupling. The free electrons' damping isn't calculated, but taken as 0.1 eV. The transitions between bands are smeared by 0.1 eV, and their lifetimes, which would smooth peaks and dips, are left out.", "A reflectance is a flat surface's at normal incidence, and the colour is that of its mirror reflection in daylight. They and ε are means over polarisations. The film is free-standing and has that mean ε, and the sunlight is AM1.5G. The sphere is far smaller than the wavelength, and a value for a range is a mean over photon energy.", "r²SCAN misplaces the f levels of La, so the transitions from or to them are unreliable.", "The lowest plasmon is taken as the first energy at which ε₁ rises through zero with an ε₂ under 2, or under 5 if that zero is sharp. The strongest peak of energy loss can lie far higher. Over 8 eV ε₁ often grazes zero, so the plasmon can be many eV wide, and another zero could have counted. Its energy hasn't been tested against measurement."], "structure": {"cell": {"a": 19.196, "b": 5.389, "c": 7.159, "beta": 108.75}, "sites": [["La", "4i", 0.0888, 0, 0.4675], ["La", "4i", 0.1691, 0, 0.0106], ["La", "4i", 0.2991, 0, 0.6623], ["La", "4i", 0.48, 0, 0.2172], ["Ag", "4i", 0.3285, 0, 0.2622], ["Au", "2a", 0, 0, 0]], "relaxed_in": "r²SCAN", "starting_structure": "a calculated one from the Alexandria database"}, "values": {"unscreened_plasma_energy_of_free_electrons_eV": 2.36, "least_unscreened_plasma_energy_over_polarisations_eV": 2.06, "polarisation_of_plasmon_and_onset": "in the direction in which the crystal conducts best", "lowest_plasmon_eV": 11.07, "interband_onset_eV": null, "reflectance_percent": {"450 nm": 63, "550 nm": 68, "633 nm": 69, "650 nm": 68}, "permittivity_at_633_nm": {"ε1": -14, "ε2": 22}, "interband_ε2": {"0.5 eV": 90, "0.75 eV": 66, "1 eV": 49, "1.25 eV": 39, "1.5 eV": 32, "2 eV": 20, "3 eV": 7.6, "5 eV": 4.1}, "plasmonic_quality_−ε1/ε2_at_633_nm": 0.62, "colour_CIELAB": {"L*": 86, "a*": -1, "b*": 5, "C*": 5}, "sunlight_absorbed_by_an_opaque_piece_percent": 33, "daylight_through_a_10_nm_film_percent": 24, "width_of_hyperbolic_range_eV": 0.0, "absorption_of_a_small_sphere_in_water_um2_per_um3": {"400 to 700 nm": 20, "700 to 1350 nm": 3.9}, "mean_interband_ε2_from_800_to_2500_nm": 53}, "ground_state": {"method": "r²SCAN", "program": "dft", "energy_above_hull_meV_per_atom": 20, "magnetic_order": "none"}, "notes_on_the_results": {"notes": ["The free electrons' plasma energy is 2.36 eV (2.7 at 14° from c, 2.3 along b and 2.1 at 33° from a). The plasmon is given for light polarised in the direction in which the crystal conducts best. With the transitions between bands, the lowest plasmon lies at 11.07 eV, where that polarisation's ε₁ rises through zero and ε₂, with the free electrons' part, is 0.62.", "For light polarised in the direction in which the crystal conducts best, the ε₂ of the transitions between bands is already over 1 at 0.3 eV, the lowest energy that is looked at, so no onset is given. A clear window, in which it stays under 1 just above the plasmon, is looked for only where the plasmon lies under 5 eV.", "At 633 nm, depending on the polarisation, the reflectance runs from 66 to 71%, a contrast of 5 points.", "The absorption of a small sphere of it in water has no strong, clear peak between 0.5 and 5 eV, but rises to 103 μm² per μm³ by 5 eV. The sphere's plasmon needs ε₁ near −3.5 and a small ε₂.", "From 0.45 eV to 0.72 eV, ε₁ is negative for one polarisation and positive for another. But to count as hyperbolic it has to be larger in size than ε₂ in both, and no such range is 0.05 eV wide. Within that stretch it comes nearest at 0.61 eV, where ε is −13 + 89i at 40° from a and 3.2 + 79i along b."]}, "run_times": {"this_property": ["r²SCAN single point with independent-particle optics (11 atoms, 200 k-points, 100-point k-mesh for the optics, 264 bands, k·p interpolation between the k-points): 76 s on 16 vCPUs (AMD EPYC)."]}}